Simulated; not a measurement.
{"formula": "HgGeSe", "space_group": "Pmn2_1", "property": "large polarons", "method": {"name": "r²SCAN+rVV10, by Fröhlich's model and Feynman's solution of it, from the band masses, the Born charges and the vibrations at Γ, with the response to a field in r²SCAN", "program": "dft", "known_error": "In our tests on six simple semiconductors and halides, the electrons' coupling lay within 20% of the value that follows from measurements in five (listed by Devreese, arXiv:cond-mat/0004497) and was half of it in CuCl (whose measured phonon we took from memory), and holes, edges of d or f bands and compounds of Pb, Bi or Po weren't tested."}, "notes": ["Spin–orbit coupling is left out. Where an edge is made of the levels of Hg or Se, other than s levels, it can change that carrier's mass severalfold, and the other values change with the mass.", "Masses are in electron masses, at the polar phonons' energy from each band edge, and α is the Fröhlich coupling. The model leaves out short-range forces, which can trap a carrier whatever its α.", "Here k is in the reciprocal vectors of the cell that is given."], "caution": "Some of these results are doubtful; see the notes after them.", "values": {"electron_frohlich_coupling": null, "electron_polaron_binding_meV": null, "electron_polaron_mass_m_e": null, "hole_frohlich_coupling": null, "hole_polaron_binding_meV": null, "hole_polaron_mass_m_e": null, "mean_longitudinal_polar_phonon_meV": null}, "structure": {"cell": {"a": 3.644, "b": 7.457, "c": 5.806}, "sites": [["Hg", "2a", 0, 0.0284, 0], ["Ge", "2a", 0, 0.6318, 0.353], ["Se", "2a", 0, 0.6026, 0.7954]], "relaxed_in": "r²SCAN+rVV10", "starting_structure": "a calculated one from the Alexandria database"}, "ground_state": {"method": "r²SCAN+rVV10", "program": "dft", "energy_above_hull_meV_per_atom": 83, "magnetic_order": "none"}, "notes_on_the_results": {"notes": ["A polar vibration is so soft that the coupling depends on small errors in the forces. The lowest polar one lies at 15 cm⁻¹, and its kinetic energy is 44% Hg, 31% Se and 25% Ge. Adding (2.5 meV)² to the square of each vibration's energy changes the coupling by more than our limit of 8%.", "ε∞ is 13.61 and ε₀ is 18.9, and 1/ε∞ − 1/ε₀, as a mean over directions, is 0.0199. The longitudinal polar modes that screen most lie between 2 and 29 meV. One mean stands for them only roughly. Of all this, only ε∞ counts as a value.", "Electrons, at the zone-boundary point k = (0.5, 0, 0.5): the conductivity mass is 0.28, and α uses ⟨√m⟩² = 0.33, over 2 bands. Summed over the polar modes, α is 0.38, and with a mean phonon of 16 meV the length √(ħ/2mω) is 26.5 Å. The polaron is bound by 6.2 meV, and its mass is 0.31. With the band's anisotropy, the coupling is taken to add to the polaron's mass as α = 0.44 would in a round band. By direction and band, the masses run from about 0.12 to 1.7 or more, so one mass stands for them only roughly. None of these numbers for the electrons counts as a value, since they rest on that soft vibration.", "Holes, at a point near k = (0.1, 0, 0.29): the conductivity mass is 0.48, and α uses ⟨√m⟩² = 0.53. Summed over the polar modes, α is 0.46, and with a mean phonon of 17 meV the length √(ħ/2mω) is 20.7 Å. The polaron is bound by 7.7 meV, and its mass is 0.53. By direction and band, the masses run from about 0.35 to 1.5 or more, so one mass stands for them only roughly. None of these numbers for the holes counts as a value, since they rest on that soft vibration.", "The lowest vibration at Γ, at 15 cm⁻¹, is too near zero to tell whether the crystal would distort.", "The stiffness against its softest strain is too small, or too uncertain, to tell whether the structure is mechanically stable.", "With so narrow a calculated gap, ε∞ and a light band's mass can be far off, and the polarons' values with them.", "The remaining notes are on the crystal's structure and ground state.", "The crystal's relaxation moved far from the starting structure.", "Another structure of this formula, one from Alexandria in space group P2_1/m, lies 12 meV per atom below the crystal.", "In r²SCAN+rVV10, a gap as narrow as this crystal's is often half the real one, or less."]}, "run_times": {"this_property": ["r²SCAN+rVV10 finite-difference Γ-point phonons with their ground state (6 atoms, 144 k-points): 53 s on 16 vCPUs (AMD EPYC).", "r²SCAN DFPT permittivity and Born charges with their ground state (6 atoms, 144 k-points, 576-point k-mesh for the density and further k-points of its own for the field's response): 54 s on 16 vCPUs (AMD EPYC).", "r²SCAN+rVV10 single point with band energies, 2 runs (6 atoms, 144 k-points): 11 s (bands at 1 k-point) and 19 s (bands at 56 k-points) on 4 vCPUs (AMD EPYC).", "r²SCAN+rVV10 single point with band energies (6 atoms, 144 k-points, bands at 197 k-points): 12 s on 16 vCPUs (AMD EPYC).", "Together these used 34 vCPU-minutes."]}}